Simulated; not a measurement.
{"formula": "BaSr2SiO", "space_group": "P4/mmm", "property": "band gap", "method": {"name": "HSE06, without phonons or spin–orbit coupling", "program": "dft", "known_error": "In our tests HSE06 closed several narrow gaps, of up to 0.3 eV, and an optical one of 0.75 eV. A zero can also be false where the real crystal has a lower symmetry."}, "notes": ["The calculation keeps the crystal's symmetry, so it could miss a gap that needs orbitals or charges to order, or atoms to pair."], "caution": "The crystal's structure or ground state is in some doubt; see the notes after the results.", "structure": {"cell": {"a": 5.076, "c": 5.249}, "sites": [["Ba", "1a", 0, 0, 0], ["Sr", "2e", 0, 0.5, 0.5], ["Si", "1c", 0.5, 0.5, 0], ["O", "1b", 0, 0, 0.5]], "relaxed_in": "r²SCAN+rVV10", "starting_structure": "a calculated one from the Alexandria database"}, "values": {"band_gap_eV": 0.0}, "ground_state": {"method": "r²SCAN+rVV10", "program": "dft", "energy_above_hull_meV_per_atom": 62, "band_gap_eV": 0.0, "magnetic_order": "none"}, "notes_on_the_results": {"notes": ["The valence and conduction bands overlap, by at least 0.09 eV.", "The remaining notes are on the crystal's structure and ground state.", "The ground state's bands, in r²SCAN+rVV10, touch or overlap only slightly, and that functional can close a real gap."]}, "run_times": {"this_property": ["HSE06 single point with band energies (5 atoms, 108 k-points, bands at 5 k-points): 11 s on 16 vCPUs (AMD EPYC)."]}}